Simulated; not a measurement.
{"formula": "ScAgZnGa", "space_group": "F-43m", "property": "optical response and colour of a metal", "method": {"name": "r²SCAN", "program": "dft", "known_error": "In our tests on 21 metals, its reflectance near 633 nm missed the measured one by 4 percentage points in the median, but by 19 to 28 in copper, TiN and AuAl₂, and in an earlier test by 38 in VN."}, "notes": ["The spectrum is that of independent particles, without local fields or spin–orbit coupling. The free electrons' damping isn't calculated, but taken as 0.1 eV. The transitions between bands are smeared by 0.1 eV, and their lifetimes, which would smooth peaks and dips, are left out.", "A reflectance is a flat surface's at normal incidence, and the colour is that of its mirror reflection in daylight. They and ε are means over polarisations. The film is free-standing and has that mean ε, and the sunlight is AM1.5G. The sphere is far smaller than the wavelength, and a value for a range is a mean over photon energy. The dip is the lowest clear local minimum from 390 to 750 nm, and its place is only rough.", "r²SCAN puts the filled d bands of Ag too high, so any transitions from them begin too low, in a true metal by some tenths of an eV.", "The lowest plasmon is taken as the first energy at which ε₁ rises through zero with an ε₂ under 2, or under 5 if that zero is sharp. The strongest peak of energy loss can lie far higher. Over 8 eV ε₁ often grazes zero, so the plasmon can be many eV wide, and another zero could have counted. Its energy hasn't been tested against measurement."], "values": {"unscreened_plasma_energy_of_free_electrons_eV": 5.09, "lowest_plasmon_eV": 12.81, "interband_onset_eV": null, "reflectance_percent": {"450 nm": 43, "550 nm": 53, "633 nm": 56, "650 nm": 57}, "permittivity_at_633_nm": {"ε1": -2.8, "ε2": 19}, "dip_in_reflectance": {"wavelength_nm": 420, "reflectance_percent": 42}, "interband_ε2": {"0.5 eV": 16, "0.75 eV": 19, "1 eV": 20, "1.25 eV": 20, "1.5 eV": 26, "2 eV": 19, "3 eV": 12, "5 eV": 8.4}, "plasmonic_quality_−ε1/ε2_at_633_nm": 0.15, "colour_CIELAB": {"L*": 78, "a*": 1, "b*": 10, "C*": 10}, "sunlight_absorbed_by_an_opaque_piece_percent": 44, "daylight_through_a_10_nm_film_percent": 28, "absorption_of_a_small_sphere_in_water_um2_per_um3": {"400 to 700 nm": 17, "700 to 1350 nm": 5.5}, "mean_interband_ε2_from_800_to_2500_nm": 20}, "structure": {"cell": {"a": 6.463}, "sites": [["Sc", "4a", 0, 0, 0], ["Ag", "4b", 0.5, 0.5, 0.5], ["Zn", "4c", 0.25, 0.25, 0.25], ["Ga", "4d", 0.75, 0.75, 0.75]], "relaxed_in": "r²SCAN", "starting_structure": "a calculated one from the Alexandria database"}, "ground_state": {"method": "r²SCAN", "program": "dft", "energy_above_hull_meV_per_atom": 149, "magnetic_order": "none"}, "notes_on_the_results": {"notes": ["The mean ε₁ first rises through zero at 1.11 eV, but with an ε₂ of 22 that is too damped to count as a plasmon. The lowest zero that is sharp, or has little loss, is the plasmon at 12.81 eV.", "Up to 8 eV, the mean ε₂ of the transitions between bands has local peaks of 27 at 1.6 eV, 15 at 3.4 eV and 15 at 4.1 eV. It is already over 1 at 0.3 eV, the lowest energy that is looked at, so no onset is given. A clear window, in which it stays under 1 just above the plasmon, is looked for only where the plasmon lies under 5 eV.", "Between 0.5 and 5 eV, a small sphere of it in water absorbs with its most prominent peak at 3.72 eV, where its cross-section for each volume is 34 μm² per μm³ and ε is −0.90 + 11i. By 5 eV that cross-section has risen further, to 63. The sphere's plasmon needs ε₁ near −3.5 and a small ε₂."]}, "run_times": {"this_property": ["r²SCAN single point with independent-particle optics (4 atoms, 1,024 k-points, 54 bands, k·p interpolation between the k-points): 27 s on 4 vCPUs (AMD EPYC)."]}}